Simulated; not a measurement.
{"material": "amorphous Si₆₀Ca₃₀Al₁₀ oxide", "nominal_atomic_percent": {"Al": 3.77, "Ca": 11.32, "O": 62.26, "Si": 22.64}, "how_its_cells_were_made": "The learned potential PET-MAD-S 1.6 cooled 6 melts of about 101 atoms (starting temperature 3800 to 4200 K) at 84 to 93 K/ps, with its pressure corrected to DFT's, to 45% of their starting temperature, and then to 300 K in a few ps. VASP, in r²SCAN+rVV10 without spin, then relaxed each glass's atoms and volume at 0 K. Springs kept the hot anions from pairing. So fast a quench leaves more disorder than a real glass has, and the composition may really crystallise or unmix.", "cell": "Number 1 of 5. One cell's values scatter about the glass's.", "atoms_in_the_cell": {"Al": 4, "Ca": 11, "O": 61, "Si": 22}, "structure": {"method": "A learned potential's quench, last relaxed in r²SCAN+rVV10 by our DFT code.", "cubic_cell_side_angstrom": 10.859, "positions_angstrom": {"Al": [[5.12, 3.31, 9.51], [8.03, 9.63, 7.66], [3.65, 6.69, 2.44], [1.12, 5.39, 1.17]], "Ca": [[1.46, 8.61, 1.41], [6.33, 3.44, 4.91], [2.84, 3.16, 2.69], [6.44, 7.55, 5.98], [1.56, 4.26, 8.55], [4.02, 0.28, 4.86], [8.5, 4.29, 8.37], [3.73, 9.14, 7.71], [10.18, 1.52, 7.74], [6.18, 7.29, 0.23], [4.8, 0.24, 0.62]], "O": [[8.11, 8.55, 10.28], [0.4, 0.3, 5.72], [8.16, 7.88, 7.78], [3.68, 2.88, 8.62], [10.66, 0.5, 3.14], [7.46, 9.68, 6.01], [3.76, 6.35, 4.41], [10.46, 8.61, 5.71], [9.3, 4.45, 2.45], [5.81, 1.71, 9.86], [4.14, 3.68, 4.57], [0.95, 3.68, 1.06], [5.05, 4.08, 0.23], [4.81, 2.1, 1.94], [3.01, 0.42, 9.43], [8.08, 2.08, 8.5], [6.42, 9.55, 0.97], [8.72, 1.1, 5.67], [9.71, 2.22, 1.15], [3.73, 7.1, 0.6], [7.31, 2.96, 1.15], [5.4, 6.91, 2.41], [6.78, 10.55, 8.46], [0.73, 6.53, 4.65], [10.62, 6.48, 1.62], [5.98, 4.37, 2.7], [6.79, 5.86, 4.54], [9.23, 9.81, 1.38], [2.72, 8.2, 9.39], [10.7, 2.58, 4.75], [8.5, 3.67, 5.98], [7.72, 6.34, 1.91], [0.7, 9.9, 10.16], [0.32, 5.77, 7.32], [4.52, 8.74, 5.4], [6.22, 0.92, 4.76], [10.69, 8.83, 3.2], [2.6, 10.49, 1.0], [2.43, 7.35, 6.28], [2.47, 5.41, 2.26], [8.3, 2.47, 3.55], [8.34, 6.03, 9.74], [7.99, 0.43, 10.59], [6.01, 4.57, 8.61], [1.46, 2.0, 7.84], [1.16, 9.5, 7.61], [8.3, 10.26, 3.71], [10.38, 7.83, 9.2], [3.67, 0.59, 7.0], [0.99, 1.48, 10.72], [5.47, 7.28, 8.15], [10.43, 3.37, 9.59], [9.22, 6.85, 3.85], [4.79, 5.31, 6.54], [9.65, 10.19, 8.23], [2.88, 8.15, 3.16], [1.57, 5.98, 10.45], [2.16, 1.44, 3.97], [2.15, 9.45, 5.1], [2.25, 4.79, 6.0], [3.63, 5.67, 9.02]], "Si": [[8.78, 7.45, 9.23], [5.75, 3.32, 1.46], [1.31, 6.14, 6.16], [8.65, 3.02, 2.04], [9.09, 2.57, 5.0], [1.85, 0.16, 10.55], [7.57, 0.09, 5.01], [0.05, 9.29, 8.8], [0.85, 9.64, 6.02], [3.73, 5.0, 5.34], [5.0, 5.76, 8.11], [10.49, 7.67, 4.37], [2.93, 6.79, 10.07], [3.17, 8.01, 4.84], [9.67, 10.11, 2.89], [7.9, 9.84, 0.41], [0.65, 1.2, 4.36], [2.96, 1.5, 8.11], [9.27, 6.06, 2.4], [0.02, 2.73, 0.14], [7.18, 1.03, 9.29], [6.49, 5.92, 2.99]]}}, "density": {"method": "The volume that VASP's r²SCAN+rVV10 gave after the learned potential's quench.", "known_error": "It was 4% from the measured density (root mean square) in 45 oxide glasses and dense films.", "g_per_cm3": 2.78}, "thermal_conductivity": {"method": "Calculated by the harmonic theory of Allen and Feldman, in r²SCAN+rVV10 without spin, by our plane-wave PAW DFT code. That relaxed the cell's atoms again at its volume, to 0.003 eV/Å, and found its force constants by perturbation theory, at 500 eV and Γ. They were interpolated to 4×4×4 wavevectors, with the long-ranged forces of the Born charges. A mode's diffusivity sums its couplings to the others by the heat flux, and we gave that sum's delta function a Gaussian's standard deviation of 1.4 meV, which is four spacings of the lower half of the modes. The modes have Bose–Einstein statistics, and the structure is frozen at every temperature. Anharmonicity, the long free paths of sound waves, any electrons' heat and a film's interfaces are left out.", "known_error": "It usually reads low, and it failed its check on films. For about 55 bulk oxide glasses at room temperature, it gave a median 0.8 of the measured value, and 0.65 to 1.1 for eight in ten. About a quarter of those were measured as diffusivities, which we multiplied by our own heat capacities. For 19 oxide and nitride films the median was 0.8 too, but that range was 0.5 to 1.6, and it predicted the changes between one laboratory's films no better than assuming none. In–Zn and In–Ga–Zn oxides read 0.45 to 0.75, and no oxide of Hf or Zr could be checked. Other temperatures are nearly unchecked, and the cold values can be much lower still, as Si₃N₄'s was at 100 K.", "cautions": ["Some of these results are doubtful; see the notes after them."], "at_300_k_w_per_m_k": 0.848, "along_x_y_and_z_at_300_k_w_per_m_k": [0.871, 0.821, 0.851], "by_temperature_w_per_m_k": {"100 K": 0.446, "150 K": 0.607, "200 K": 0.715, "250 K": 0.791, "300 K": 0.848, "400 K": 0.924, "500 K": 0.971, "600 K": 1.0}, "notes_on_the_results": {"cautions": ["In this cell, some interpolated modes away from Γ are imaginary, and are left out."]}}, "dielectric_response": {"method": "Perturbation theory in r²SCAN+rVV10 by our DFT code, on a shifted 2×2×2 mesh, with the ions' part from the harmonic modes at Γ. One soft mode can dominate that part in a cell.", "known_error": "These weren't themselves checked against measurements. In 356 oxide cells both constants were a median 2% above those of a method in VASP, whose static constant erred by about 25% against measured oxides. That one was 1.6 to 1.8 times too high for five of nine films with much La or Zr, and only 0.4 to 0.6 of the four highest measured constants, those of Nb₂O₅, SrTa₂O₆, LaLuO₃ and a bismuth borate.", "electronic_dielectric_constant": 2.6, "static_dielectric_constant": 7.72, "mean_born_charges_e": {"Al": 2.65, "Ca": 2.4, "O": -1.73, "Si": 3.11}}, "notes_on_the_results": {"remarks": ["One melt gave no relaxation. The relaxation stalled."]}, "run_times": ["r²SCAN+rVV10 relaxation, perturbation theory with a field and Allen–Feldman sums in our DFT code (98 atoms): 431 s on 16 vCPUs (AMD EPYC)."]}